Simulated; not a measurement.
{"formula": "Pd5AuGe", "space_group": "P4/mmm", "property": "surface energy and work function", "of": {"face": "(1 0 0)", "terminations": ["Pd3Ge, with Pd2Au at 1.99 Å beneath it as cut", "Pd2Au, with Pd3Ge at 1.99 Å beneath it as cut"]}, "method": {"name": "r²SCAN on a slab", "program": "dft", "known_error": "In our r²SCAN tests, work functions were 0.2 eV too low on average and up to 0.7 (37 faces of 16 crystals), and five elements' mean surface energies within 21% of measurement; compounds' are untested."}, "notes": ["The surface stress is rough: in our test on one face of a metal, it went from 0.8 to 1.9 N/m with the mesh and the thickness.", "The cut breaks 21.5 Pd–Pd (2.82 to 2.84 Å), 14.3 Pd–Au (2.82 to 2.84 Å) and 7.2 Pd–Ge (2.48 Å) bonds per nm², for the two new faces together.", "The slab's two sides differ, so its energy and stress are their means, and any pair of numbers is in the order of the terminations.", "The slab is bare and stoichiometric. A learned potential (PET-OMat) chose its cut and starting positions, from which r²SCAN relaxed it, with its middle held. A reconstruction may have been missed, and no other thickness was tried.", "The values leave out spin–orbit coupling."], "values": {"mean_surface_energy_J_per_m2": 1.43, "work_function_eV": [4.93, 4.79], "mean_tensile_surface_stress_averaged_over_directions_N_per_m": 1.8, "outer_atoms_move_out_from_slab_middle_A": [{"Pd": -0.05, "Ge": 0.03}, {"Pd": -0.04, "Au": -0.06}]}, "structure": {"cell": {"a": 3.985, "c": 6.999}, "sites": [["Pd", "1a", 0, 0, 0], ["Pd", "4i", 0, 0.5, 0.2897], ["Au", "1c", 0.5, 0.5, 0], ["Ge", "1b", 0, 0, 0.5]], "relaxed_in": "r²SCAN", "starting_structure": "a calculated one from the Alexandria database", "slab": {"atoms": 28, "thickness_A": 15.9, "surface_cell": {"a": 3.99, "b": 7.0, "gamma": 90.0}}}, "ground_state": {"method": "r²SCAN", "program": "dft", "energy_above_hull_meV_per_atom": 9, "magnetic_order": "none"}, "notes_on_the_results": {"notes": ["Another cut of this face gives 1.46 J/m²."]}, "run_times": {"this_property": ["The learned potential PET-OMat, first guess at the structure, which DFT may not use (7 atoms): 7 s on 4 vCPUs (AMD EPYC).", "The learned potential PET-OMat, screening and relaxations of candidate slabs, 3 runs (at most 112 atoms): from 33 s (1 face) to 4.0 min (13 faces) on 16 vCPUs, summing to 5.2 min.", "r²SCAN relaxation in a fixed cell, 4 runs (cell with vacuum, 4 steps): from 24 s (28 atoms, 49 k-points) to 65 s (56 atoms, 30 k-points) on 16 vCPUs (AMD EPYC), summing to 2.9 min.", "r²SCAN single point, 6 runs: from 17 s (14 atoms, 10×10×10 k-mesh) to 81 s (56 atoms, 56 k-points, cell with vacuum) on 16 vCPUs (AMD EPYC), summing to 4.6 min.", "r²SCAN single point, 2 runs (7 atoms): 39 s (1,904 k-points) and 59 s (2,100 k-points) on 4 vCPUs (AMD EPYC).", "Together these used 3.5 vCPU-hours.", "These runs were for 4 cuts of its faces together."]}}